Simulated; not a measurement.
{"formula": "ZnSnAs2", "space_group": "P-4m2", "property": "infrared spectrum", "method": {"name": "r²SCAN+rVV10, from the harmonic vibrations at Γ and the Born charges, with the response to a field in r²SCAN", "program": "dft", "known_error": "In our tests of r²SCAN on 200 measured infrared and Raman lines of 41 crystals, half of the frequencies were within 1.6% and nine in ten within 7%, soft ones worst, but no intensity was compared with a measurement."}, "notes": ["By symmetry, the optical modes are A1, seen in Raman spectra alone; and 2B2 + 3E, seen in both Raman and infrared spectra.", "Only a few kinds of bond are examined in naming a mode's motion, so it may also stretch others.", "The lines are at their harmonic, transverse frequencies. Stability away from Γ wasn't calculated. Intensities are areas, averaged over directions and for a mole of the formula as it's written. A relative one has the largest as 100, and is null where symmetry forbids the line. Brackets give the direction of the field that is absorbed. Only the main shares of the kinetic energy are given.", "The remaining notes are on the crystal's structure and ground state.", "The ground state's two gaps alone don't show whether spin–orbit coupling has inverted the bands."], "caution": "Some of these results are doubtful; see the notes after them.", "structure": {"cell": {"a": 4.143, "c": 5.81}, "sites": [["Zn", "1a", 0, 0, 0], ["Sn", "1c", 0.5, 0.5, 0.5], ["As", "2g", 0, 0.5, 0.2244]], "relaxed_in": "r²SCAN+rVV10", "starting_structure": "a calculated one from the Materials Project"}, "values": {"infrared_active_lines": 5, "strongest_line_cm-1": null}, "ground_state": {"method": "r²SCAN+rVV10", "program": "dft", "energy_above_hull_meV_per_atom": 0, "magnetic_order": "none"}, "notes_on_the_results": {"notes": ["In r²SCAN+rVV10 the least direct gap is only 0.15 eV, under our limit of 0.3 eV, below which the response to a field may not be converged. So the spectrum's numbers are only as calculated, and none but the number of lines counts as a value.", "The Born charges, as means over directions and each element's atoms, are 1.77 for Zn, 2.45 for Sn and −2.11 for As.", "The highest longitudinal wave lies at 251 cm⁻¹.", "Spin–orbit coupling more than halves the gap in r²SCAN+rVV10, so these values, which leave it out, may be far off.", "The remaining notes are on the crystal's structure and ground state.", "In r²SCAN+rVV10, a gap as narrow as this crystal's is often half the real one, or less."]}, "run_times": {"this_property": ["r²SCAN+rVV10 finite-difference Γ-point phonons with their ground state (4 atoms, 392 k-points): 30 s on 16 vCPUs (AMD EPYC).", "r²SCAN DFPT permittivity and Born charges with their ground state (4 atoms, 392 k-points, 4,400-point k-mesh for the density and further k-points of its own for the field's response): 63 s on 4 vCPUs (AMD EPYC).", "Together these used 12 vCPU-minutes."]}}